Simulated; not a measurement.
{"formula": "CsCN7", "space_group": "P2_12_12_1", "property": "dielectric response", "method": {"name": "r²SCAN perturbation theory, at 0 K", "program": "dft", "known_error": "In our tests against measurements, in r²SCAN, electronic permittivities of main-group and closed-shell compounds were typically 4% too high (65 crystals), and static ones under 20 were 4% off (85, mostly measured at room temperature)."}, "notes": ["The indices and the reflectance, at normal incidence, hold well below the gap and above the vibrations, and the polarisability is by Clausius and Mossotti's relation. A single permittivity is a mean over directions, and the single index and the reflectance follow from the mean electronic permittivity. The principal indices are listed lowest first, and the birefringence is their spread.", "Tensors have x along a and y in the plane of a and b, and a Born tensor is that of the atom at its site's listed position, with a row for each direction of the field. An element's sites are numbered in the structure's order.", "The listed frequencies are harmonic, at Γ and transverse, with each degenerate set given once. Stability away from Γ wasn't calculated.", "The static permittivity is for a cell that keeps its shape, so it leaves out any part from a piezoelectric strain.", "The remaining notes are on the crystal's structure and ground state.", "The gap in r²SCAN is typically 20 to 30% too narrow, by our tests."], "caution": "Some of these results are doubtful; see the notes after them.", "values": {"static_permittivity": 4.84, "electronic_permittivity": 2.56, "ionic_permittivity": 2.28, "refractive_index": 1.6, "principal_refractive_indices": [1.542, 1.613, 1.642], "birefringence": 0.1, "reflectance_below_the_gap": 0.053, "electronic_polarisability_Å3_per_formula_unit": 11.9, "static_permittivity_tensor": [[4.76, 0, 0], [0, 4.49, 0], [0, 0, 5.27]], "electronic_permittivity_tensor": [[2.38, 0, 0], [0, 2.6, 0], [0, 0, 2.7]], "born_charges_e": [{"site": "Cs", "mean": 1.42, "tensor": [[1.32, 0.05, 0.13], [0.02, 1.59, -0.01], [-0.08, 0.1, 1.34]]}, {"site": "C", "mean": 0.89, "tensor": [[0.94, 0.08, 0.66], [0.03, 0.45, 0.04], [0.85, 0.09, 1.27]]}, {"site": "N1", "mean": 1.04, "tensor": [[0.46, 0.86, -0.47], [0.45, 1.38, -0.85], [-0.47, -1.71, 1.27]]}, {"site": "N2", "mean": -0.62, "tensor": [[-0.38, 0.51, 0.42], [0.19, -0.62, -0.36], [0.35, -0.89, -0.87]]}, {"site": "N3", "mean": -0.55, "tensor": [[-0.48, 0.07, -0.06], [-0.2, -0.7, -0.21], [-0.23, 0.05, -0.48]]}, {"site": "N4", "mean": -0.58, "tensor": [[-0.53, -0.02, -0.08], [0.31, -0.74, 0.22], [-0.09, -0.12, -0.46]]}, {"site": "N5", "mean": -0.89, "tensor": [[-0.57, -0.52, 0.48], [-0.25, -0.94, 0.46], [0.58, 1.03, -1.16]]}, {"site": "N6", "mean": -0.31, "tensor": [[-0.34, 0.15, 0.04], [0.28, -0.09, 0.27], [-0.03, 0.05, -0.5]]}, {"site": "N7", "mean": -0.39, "tensor": [[-0.42, -0.15, -0.03], [-0.17, -0.34, -0.22], [-0.1, -0.2, -0.41]]}], "infrared_active_frequencies_cm-1": [20, 27, 28, 37, 39, 51, 56, 59, 60, 62, 67, 70, 76, 77, 86, 93, 94, 99, 102, 109, 110, 112, 118, 119, 144, 146, 147, 160, 162, 165, 348, 349, 350, 426, 426, 427, 537, 538, 539, 557, 557, 559, 745, 745, 745, 749, 749, 750, 794, 796, 796, 1033, 1035, 1035, 1061, 1062, 1062, 1123, 1124, 1124, 1144, 1144, 1145, 1211, 1212, 1213, 1292, 1292, 1296, 1414, 1415, 1416, 1478, 1484, 1492, 2232, 2235, 2247], "permittivity_that_each_adds": [0.08, 0.08, 0.02, 0.01, 0.0, 0.0, 0.25, 0.36, 0.05, 0.01, 0.0, 0.12, 0.28, 0.24, 0.09, 0.07, 0.01, 0.04, 0.03, 0.01, 0.0, 0.36, 0.01, 0.0, 0.03, 0.0, 0.02, 0.01, 0.01, 0.0, 0.0, 0.0, 0.0, 0.0, 0.0, 0.0, 0.0, 0.0, 0.0, 0.0, 0.0, 0.0, 0.0, 0.0, 0.0, 0.0, 0.0, 0.0, 0.0, 0.0, 0.0, 0.0, 0.0, 0.0, 0.0, 0.0, 0.0, 0.0, 0.0, 0.0, 0.0, 0.0, 0.0, 0.0, 0.0, 0.0, 0.0, 0.0, 0.0, 0.0, 0.0, 0.0, 0.02, 0.01, 0.0, 0.01, 0.0, 0.01], "other_optical_frequencies_cm-1": [19, 35, 47, 50, 69, 79, 95, 106, 108, 145, 164, 350, 426, 537, 559, 745, 749, 796, 1033, 1063, 1123, 1145, 1213, 1296, 1415, 1484, 2234], "highest_polar_longitudinal_frequency_cm-1": 2254}, "structure": {"cell": {"a": 4.32, "b": 7.229, "c": 18.715}, "sites": [["Cs", "4a", 0.0808, 0.1415, 0.1723], ["C", "4a", 0.1746, 0.8425, 0.887], ["N", "4a", 0.0409, 0.0413, 0.4761], ["N", "4a", 0.0439, 0.4273, 0.9874], ["N", "4a", 0.0462, 0.0018, 0.8663], ["N", "4a", 0.0767, 0.6974, 0.8495], ["N", "4a", 0.1087, 0.1801, 0.4416], ["N", "4a", 0.1259, 0.2712, 0.6968], ["N", "4a", 0.1442, 0.4505, 0.6868]], "relaxed_in": "r²SCAN", "starting_structure": "a measured one from the Crystallography Open Database"}, "ground_state": {"method": "r²SCAN", "program": "dft", "energy_above_hull_meV_per_atom": 363, "magnetic_order": "none"}, "notes_on_the_results": {"notes": ["Of the 2.28 that the ions add to the mean permittivity, 0.36 comes from the vibration at 112 cm⁻¹ (kinetic energy 76% N and 20% Cs), 0.36 from that at 59 cm⁻¹ (66% N and 28% Cs) and 0.28 from that at 76 cm⁻¹ (77% N and 18% Cs). The lowest vibration that adds 0.1 or more is at 56 cm⁻¹ (67% N and 30% Cs), and adds 0.25. The polar vibrations' mean frequency, weighted by what each adds and taken over inverse squares, is 65 cm⁻¹. That leaves out those under 27 cm⁻¹, which together add only 0.08.", "The lowest optical vibration's kinetic energy is 65% Cs and 32% N, and the highest one's 100% N.", "The lowest frequency is too near zero to tell whether the crystal would distort, since for such a vibration a real one under 20 cm⁻¹ can't be told from an imaginary one."]}, "run_times": {"this_property": ["r²SCAN DFPT Γ-point phonons, permittivity and Born charges with their ground state (36 atoms, 16 k-points, further k-points of its own for the field's response): 1.8 min on 16 vCPUs (AMD EPYC)."]}}